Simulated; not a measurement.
{"formula": "AlNbO4", "space_group": "Pnc2", "property": "Pockels effect", "method": {"name": "r²SCAN perturbation theory for χ⁽²⁾, the Raman tensors, the Born charges and the vibrations at Γ, in a clamped cell at 0 K and at low optical frequency", "program": "The DFT code, with our own scripts for combining those by Veithen, Gonze and Ghosez's formula", "known_error": "In our tests on ten bulk crystals with gaps over 1.5 eV in r²SCAN, a main entry was typically 16% from the measured one and 0.6 to 1.3 times it, but three or four times off against films of AlN and GaN, and other entries were rougher."}, "notes": ["r is in Voigt's notation, with x, y and z along a, b and c. Symmetry gives the entries that aren't listed, and all change sign in the inverted crystal.", "Each largest value is over all polarisations of the light and directions of the field. The field's sense, which isn't given, is the one that makes r positive, and its parts' signs follow that.", "A field E changes the refractive index n by −n³rE/2.", "The remaining notes are on the crystal's structure and ground state.", "In a wide-gap oxide of Ti, V, Nb, Ta, Mo or W, the gap in r²SCAN is typically 0 to 15% below the measured edge of absorption, by our tests."], "values": {"largest_r_pm_per_V": 5.31, "largest_n3r_pm_per_V": 49.7, "largest_n3r_over_the_permittivity_along_the_field_pm_per_V": 2.83, "of_the_largest_r": {"light_polarised": "along c", "field": "along c", "electrons_part_pm_per_V": 0.72, "ions_part_pm_per_V": 4.6, "clamped_permittivity_along_the_field": 17.6, "vibrations_that_give_most": [{"frequency_cm-1": 474, "part_pm_per_V": 1.49, "kinetic_energy": "98% on O"}, {"frequency_cm-1": 342, "part_pm_per_V": 1.41, "kinetic_energy": "87% on O and 10% on Nb"}, {"frequency_cm-1": 764, "part_pm_per_V": 0.71, "kinetic_energy": "99% on O"}]}, "r_pm_per_V": {"r33": 5.31, "r51": 3.12, "r42": 1.84, "r13": 1.53, "r23": 1.32}, "electrons_parts_pm_per_V": {"r33": 0.72, "r51": 0.05, "r42": -0.33, "r13": 0.05, "r23": -0.29}, "ions_parts_pm_per_V": {"r33": 4.6, "r51": 3.07, "r42": 2.17, "r13": 1.48, "r23": 1.61}, "refractive_indices_for_light_polarised": {"along a": 2.131, "along b": 2.247, "along c": 2.107}}, "structure": {"cell": {"a": 4.82, "b": 4.601, "c": 5.459}, "sites": [["Al", "2a", 0, 0, 0], ["Nb", "2b", 0.5, 0, 0.3577], ["O", "4c", 0.1741, 0.2341, 0.2687], ["O", "4c", 0.3172, 0.7161, 0.544]], "relaxed_in": "r²SCAN", "starting_structure": "a guess, made by putting other elements into a known structure and scaling its cell"}, "ground_state": {"method": "r²SCAN", "program": "dft", "energy_above_hull_meV_per_atom": 40, "magnetic_order": "none"}, "notes_on_the_results": {"notes": ["The electrons' response keeps r²SCAN's own gap, which is about 3.6 eV on its k-mesh, though a mesh can miss the band edges. The cell is clamped, as above its acoustic resonances, so the part that a piezoelectric strain adds is left out.", "The product n³r is largest for about the same light and field as r.", "The ratio of n³r to the clamped permittivity along the field is largest for about the same light and field as r.", "The remaining notes are on the crystal's structure and ground state.", "The crystal lies 40 meV per atom above another structure of this formula, one from the Materials Project in space group C2/m."]}, "run_times": {"this_property": ["r²SCAN DFPT Raman tensors and χ⁽²⁾ with their ground state (12 atoms, 48 k-points, 80-point k-mesh for the density and further k-points of its own for the field's response): 31 s on 16 vCPUs (Intel Xeon).", "r²SCAN DFPT Γ-point phonons, permittivity and Born charges with their ground state (12 atoms, 96 k-points, further k-points of its own for the field's response): 58 s on 16 vCPUs (Intel Xeon).", "Together these used 24 vCPU-minutes."]}}